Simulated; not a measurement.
{"formula": "Ba6N3Br2Cl", "space_group": "P-3m1", "property": "spin–orbit splittings at the band edges", "method": {"name": "r²SCAN with spin–orbit coupling", "program": "dft", "known_error": "In our tests on 11 semiconductors with no atom heavier than tellurium, r²SCAN's split-off energies were typically 5% under the measured ones (in Carrier and Wei, arXiv:cond-mat/0403409), while its gaps are usually too narrow, and its spin splittings have had only one test against measurement (Sakano et al., arXiv:1205.3005)."}, "notes": ["The bands, and so the gap, were made self-consistent with spin–orbit coupling, with no atom moved.", "The crystal has an inversion, which with time reversal keeps every level twofold, so no band's spins are split.", "The remaining notes are on the crystal's structure and ground state.", "The gap in r²SCAN+rVV10 is typically 20 to 30% too narrow, by our tests."], "structure": {"cell": {"a": 4.098, "c": 23.329}, "sites": [["Ba", "2c", 0, 0, 0.2753], ["Ba", "2d", "1/3", "2/3", 0.0628], ["Ba", "2d", "1/3", "2/3", 0.599], ["N", "1a", 0, 0, 0], ["N", "2d", "1/3", "2/3", 0.3382], ["Br", "2d", "1/3", "2/3", 0.831], ["Cl", "1b", 0, 0, 0.5]], "relaxed_in": "r²SCAN+rVV10", "starting_structure": "a calculated one from the Materials Project"}, "values": {"r²SCAN_gap_without_the_coupling_eV": 1.24, "r²SCAN_gap_with_the_coupling_eV": 1.23, "valence_top_at": "M", "conduction_bottom_at": "M", "valence_spin_splitting_meV": 0, "valence_spin_splitting_coefficient_α_eV_Å": 0, "conduction_spin_splitting_meV": 0, "conduction_spin_splitting_coefficient_α_eV_Å": 0}, "ground_state": {"method": "r²SCAN+rVV10", "program": "dft", "energy_above_hull_meV_per_atom": 5, "magnetic_order": "none"}, "notes_on_the_results": {"notes": ["Without the coupling, neither edge is a threefold level that lies clear of the other bands, so no split-off energy is given."]}, "run_times": {"this_property": ["r²SCAN single point, 2 runs (12 atoms): 11 s (144 k-points) and 14 s (36 k-points) on 4 vCPUs.", "r²SCAN single point with band energies, 2 runs (12 atoms, 36 k-points): 13 s (bands at 32 k-points) and 18 s (bands at 7 k-points) on 4 vCPUs.", "r²SCAN+SOC single point with band energies (12 atoms, 36 k-points, with a search for the band edges over many further k-points): 11 s on 16 vCPUs (AMD EPYC).", "Together these used 6.7 vCPU-minutes."]}}